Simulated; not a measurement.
{"formula": "K2MnCl6", "space_group": "Fm-3m", "property": "magnetic ground state among collinear orders", "method": {"name": "r²SCAN+U (U = 1.7 eV on Mn)", "program": "dft", "known_error": "On oxides and halides with a U in our tests, it told rightly whether a magnet has a net moment or is an antiferromagnet in 158 of 184, missed measured ordered moments by 0.3 μB on average, and gave an order to 10 of 11 that really have none. Its competing phases and elements may have used one too. Put on one zero, their energies agreed within 0.13 meV per atom in nine of ten, but about one magnetic run in fifty ended in another state."}, "notes": ["The moments are spins alone, and a site's is that within a sphere whose radius is about 0.4 of its atom's shortest bond.", "In our tests on five chlorides and bromides, the gap in r²SCAN with a U was up to 1.5 eV too narrow."], "caution": "Some of these results are doubtful; see the notes after them.", "values": {"magnetic_order": "antiferromagnetic", "kind_of_order_is_decided_in_this_method": true, "net_moment_μB_per_formula_unit": 0.0, "site_moments_μB": {"Mn": [3.16, -3.16], "Cl": [0.05, -0.05]}, "list_of_orders": [{"order": "the ground state's order (spins opposed in 2/3 of the Mn–Mn pairs at 6.87 Å)", "energy_meV_per_magnetic_atom": -3.7}, {"order": "spins opposed in half of the Mn–Mn pairs at 6.87 Å", "energy_meV_per_magnetic_atom": -3.1}, {"order": "parallel spins", "energy_meV_per_magnetic_atom": 0}]}, "structure": {"cell": {"a": 9.711}, "sites": [["K", "8c", 0.25, 0.25, 0.25], ["Mn", "4a", 0, 0, 0], ["Cl", "24e", 0.2359, 0, 0]], "relaxed_in": "r²SCAN+U (U = 1.7 eV on Mn)", "starting_structure": "a measured one from the Crystallography Open Database"}, "ground_state": {"method": "r²SCAN+U", "program": "dft", "energy_above_hull_meV_per_atom": 0}, "notes_on_the_results": {"notes": ["By their coarse meshes of k-points, the list's energies can be several meV off.", "Spins are opposed in 2/3 of the Mn–Mn pairs at 6.87 Å and in none at 9.71 Å. The spins form alternating (100) layers, 4.9 Å apart.", "This is the lowest state found from three collinear starts. The list's distances and energies, per Mn, are from rougher runs with fewer k-points, on the structure relaxed from parallel spins. With the full k-points, and relaxed only where that promised a gain, this state lies 3.7 meV per Mn below parallel spins. Relaxing this order promised next to no gain, so its structure is the one to which the parallel start relaxed."]}}